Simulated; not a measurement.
{"series": "Crystals of M(C18H30)(cod) (C18H30 is CCc1c(CC)c(CC)c(CC)c(CC)c1CC; cod is C1CC=CCCC=C1)", "what_changes": "the metal M, or the crystal's form", "about": "These values are gathered from the members' own records, and the series may have further members that aren't given here. A pair of members is compared in the methods that have both. The methods disagree on it if two put it in opposite orders, each by more than any stated margin, and it's otherwise too close to tell if one is within that margin. Signs are counted likewise. A percentage is null where the mean size is within the margin. Agreement between methods doesn't show that they're right.", "quantities": [{"quantity": "the static energy of sublimation, in kJ/mol", "methods_and_checks": ["Plane-wave PAW DFT in VASP 6.6.1, at 520 eV, without spin–orbit coupling. rev-vdW-DF2 relaxed the crystal, with its cell and in its starting symmetry unless a mode at Γ proved clearly unstable, and the free molecule. r²SCAN-D4, r²SCAN+rVV10 and, in all but the dearest crystals, PBE0-D4 are single points on those structures. The compound is taken to stay this crystal and to evaporate whole: melting, other crystal forms, the loss of a ligand and decomposition weren't calculated, so a value doesn't show that it can be sublimed. In a check against measurements, rev-vdW-DF2 met our marks for enthalpies and temperatures, but missed our mark for changes between like compounds. They're mostly halides, carbonyls, cyclopentadienyls and β-diketonates, with no amide or alkoxide. Some vibrations, single points and gases' shapes were redone after its first scores. On 69 measured crystals the enthalpy's mean error was 13% in rev-vdW-DF2, 13% in r²SCAN-D4, 19% in r²SCAN+rVV10 and 11% in PBE0-D4, with biases of +8%, +3%, +17% and +3%. Part of that is the measurements', as two of one compound differ by 13% on average, in the 39 that have several. In rev-vdW-DF2 the change between 92 like pairs was off by 14 kJ/mol (81% of its mean size), with the right sign in 40 of the 53 changes of 10 kJ/mol or more. On 29, the kelvins at which a measured pressure is reached were off by 8%, 12%, 8% and 12%, in that order of methods, and the pressures by a mean 1.0, 1.6, 1.0 and 1.7 powers of ten. For the 16 metal-organics, hypothetical packings included, log10 of the calculated pressure over the measured one averaged +1.2, +1.9, +0.1 and +2.4, and 9 M(acac)3's entropies of sublimation were 12 to 20% too high, which r²SCAN+rVV10's high enthalpies offset. Hypothetical packings were off by 24% in 25 enthalpies and 15% in 6 temperatures, in rev-vdW-DF2. The worst temperature, ZrBr4's, was off by -44%."], "members": [{"member": "Ru(C18H30)(cod) in P-1, COD 7011840", "rev-vdW-DF2": 149.5, "r²SCAN-D4": 128.9, "r²SCAN+rVV10": 154.6, "PBE0-D4": 119.7}, {"member": "Os(C18H30)(cod) in P-1, hypothetical, packed as its analogue in COD 7011840", "rev-vdW-DF2": 151.5, "r²SCAN-D4": 131.4, "r²SCAN+rVV10": 156.7, "PBE0-D4": 122.7}], "agreement": {"margin": 2.0, "all methods": {"on_each_member's_sign": {"agree": 2, "disagree": 0}, "on_each_pair's_order": {"agree": 0, "disagree": 0, "too_close_to_tell": 1}}, "r²SCAN-D4 against rev-vdW-DF2": {"on_each_member's_sign": {"agree": 2, "disagree": 0}, "on_each_pair's_order": {"agree": 0, "disagree": 0, "too_close_to_tell": 1}, "mean_difference": -20.3, "mean_absolute_difference_as_percent_of_the_mean_size": 13.5, "mean_absolute_difference_in_changes_between_members_as_percent_of_their_mean_size": null}, "r²SCAN+rVV10 against rev-vdW-DF2": {"on_each_member's_sign": {"agree": 2, "disagree": 0}, "on_each_pair's_order": {"agree": 0, "disagree": 0, "too_close_to_tell": 1}, "mean_difference": 5.15, "mean_absolute_difference_as_percent_of_the_mean_size": 3.4, "mean_absolute_difference_in_changes_between_members_as_percent_of_their_mean_size": null}, "PBE0-D4 against rev-vdW-DF2": {"on_each_member's_sign": {"agree": 2, "disagree": 0}, "on_each_pair's_order": {"agree": 0, "disagree": 0, "too_close_to_tell": 1}, "mean_difference": -29.3, "mean_absolute_difference_as_percent_of_the_mean_size": 19.5, "mean_absolute_difference_in_changes_between_members_as_percent_of_their_mean_size": null}}}]}